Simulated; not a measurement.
{"formula": "Sc4SeS4", "space_group": "C2/m", "property": "orbital make-up of the electronic states", "method": {"name": "r²SCAN, with Löwdin's projections of the states", "program": "our DFT code", "known_error": "In our tests on 61 crystals, our DFT code and VASP agreed within 0.05 eV on a centre and 1 point on a share nine times in ten, but another choice of orbitals often changes a share by 10 to 60% of itself, and typically moves a centre by 0.1 eV, or by 0.3 for an early metal's d and 0.7 for a metal's p."}, "notes": ["Our DFT code projects the states on free atoms' orbitals, made orthogonal by Löwdin's method, and our own script averages over energy, so counts and shares are approximate.", "A shell's centre is the mean energy of the middle 80% of its filled states, over all its element's atoms, and its marks are the means around their 10% and 90% points. Its count includes its share of the bonds, so a formally empty shell has one too.", "Energies are from the Fermi level, and states are counted down to −17 eV. A shell may have gaps between its marks, so its centre is a mean and needn't be a level. Weight in a distant band can pull a mark far out, and the centre too.", "Densities of states are of both spins, and are converged to about 5%, except beside narrow peaks and in dips. Those at the Fermi level are averaged over about 0.1 eV, so beside a steep edge they take in its tail.", "The rest of the states lies in shells that aren't named, such as most elements' outer s, or in no orbital, as between the atoms. Most metals' empty p shells aren't projected on, so their neighbours' counts and shares take in part of that weight.", "The d shell of Sc is wide enough to take in part of the neighbours' states, so its weight in the filled states and at the Fermi level can be too high.", "These states are calculated without spin–orbit coupling, which would split Se 4p."], "structure": {"cell": {"a": 12.435, "b": 3.709, "c": 9.168, "beta": 120.13}, "sites": [["Sc", "4i", 0.2099, 0, 0.3132], ["Sc", "4i", 0.3986, 0, 0.1137], ["Se", "2a", 0, 0, 0], ["S", "4i", 0.2037, 0, 0.8035], ["S", "4i", 0.3955, 0, 0.6059]], "relaxed_in": "r²SCAN", "starting_structure": "a calculated one from the Alexandria database"}, "values": {"filled_shells": {"Sc 3d": {"electrons_per_atom": 1.8, "centre_eV": null, "lower_mark_eV": null, "upper_mark_eV": -0.3}, "Se 4p": {"electrons_per_atom": 4.8, "centre_eV": -5.1, "lower_mark_eV": -6.5, "upper_mark_eV": -3.5}, "S 3p": {"electrons_per_atom": 4.8, "centre_eV": -4.57, "lower_mark_eV": -6.1, "upper_mark_eV": -3.2}}, "states_at_the_fermi_level_per_eV_per_atom": 0.44, "mean_states_per_eV_per_atom_in_ranges_from_the_fermi_level": {"−1.5 to 0 eV": 0.15, "−0.3 to 0 eV": 0.35, "0 to 0.3 eV": 0.51, "0 to 1.5 eV": 0.86}, "shares_at_the_fermi_level_percent": {"Sc 3d": 86, "S 3p": 6, "Se 4p": 2, "the rest": 6}, "states_at_the_fermi_level_per_eV_per_atom_of_its_element": {"Sc 3d": 0.85, "Se 4p": 0.06, "S 3p": 0.06}}, "ground_state": {"method": "r²SCAN", "program": "our DFT code", "energy_above_hull_meV_per_atom": 43, "magnetic_order": "none"}, "notes_on_the_results": {"notes": ["Part of Sc 3d lies far down, among the s bands, which pull its lower mark down to −10.1 eV, and can pull its centre too, which comes out at −3.98 eV, so neither is given as a value.", "Within 1.5 eV of the Fermi level the density of states, per eV and atom and averaged over about 0.1 eV, is highest (1.69) at the upper end of that range. Unaveraged, it is under 0.002, as in a gap or a very light band, from about −2.38 to −1.18 eV."]}, "run_times": {"this_property": ["Our DFT code, r²SCAN single point with density of states (9 atoms, 10×10×10 k-mesh, 19×19×19 k-mesh for the density of states): 67 s on 16 vCPUs (AMD EPYC)."]}}